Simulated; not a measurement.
{"material": "amorphous SiO₂/largely crystalline HfO₂ with an oxide layer of 75% Zr and 25% Dy", "family": "dipole layers between amorphous silica and largely crystalline hafnia", "design": {"dopant": "Dy", "codopant": "Zr", "share": 75}, "added_cations_1e14_per_cm2": {"Dy": 1.81, "Zr": 5.44}, "method": "Learned potentials made this structure. NEP89 quenched the two films, and PET-MAD relaxed them, and then, with every mass set to 25 u, melted the middle of the stack at 5000 K, held it at 3200 K for 4.5 ps, cooled it to 1400 K in 9 ps and then to 100 K, and relaxed it. r²SCAN in our DFT code at 500 eV (PAW, Γ point, dipole correction) then relaxed it for up to 12 steps, towards 0.12 eV/Å. Atoms tagged 0 stayed where the potentials put them, and those tagged 2 moved as one body. The undoped stacks' and crystalline oxides' values were calculated beforehand in our DFT code, with the same PAW files. A threshold shift is the vacuum step of a blank, which is the same stack with a layer of HfO₂, less this stack's. The learned potential is poor for open 4f shells, so it melted Y in place of Dy, and only the DFT relaxation tells the two apart. There Dy is trivalent, with its 4f electrons held in the core, so their levels are left out of the gap.", "check_against_measurements": "This method missed its check: for six elements, differences between mean shifts were 0.32 V off, where 0.25 was allowed and predicting no change gives 0.44. That supports a large change's direction, and not its size. The other quantities are unchecked. Measured with Dy alone, in other stacks: about −0.25 V from a 1 nm cap, of which an unknown share reached the interface (Van Elshocht et al., Journal of Vacuum Science and Technology B 27, 209, 2009). No measured shift was compared for Zr.", "limits": "There is no silicon channel, gate metal or fixed charge, and the layer was put at the interface by hand. The potentials have no explicit long-range electrostatics. PET-MAD's energies favour large dipoles more than r²SCAN's do, so it probably exaggerates differences between layers. The slab's free faces can set its gap. The melt's height is fixed by an assumed volume for each oxide, which the added thickness mostly repeats.", "note": "This is one small glass. Its step scatters from glass to glass by 0.6 to 1.2 V, depending on the layer, so only the mean of many is a prediction. A state's shares are as our DFT code divides it among the atoms, and another division would give other shares.", "caution": "Some of these results are doubtful; see the notes after them.", "zero_of_the_shifts": "The blank only adds HfO₂ to HfO₂, which should shift nothing, yet its vacuum step lies 0.26 ± 0.05 V from that of the stack with no layer, for an unknown cause. So the zero of these shifts is unsure by about that much, and those from the blank were mostly more negative than the measured ones. This layer's mean shift is negative from the blank and positive from the stack with no layer, so the calculation doesn't show which way it moves a threshold.", "threshold_shift_of_all_cells_V": {"mean": -0.199, "standard_error": 0.063, "cells": 128, "mean_from_the_stack_with_no_layer": 0.065}, "r2SCAN": {"vacuum_step_hafnia_less_silica_eV": -1.371, "slab_gap_eV": 4.237, "highest_filled_state_shares": {"O": 0.95, "Si": 0.03, "Hf": 0.0, "Zr": 0.01, "Dy": 0.0}, "lowest_empty_state_shares": {"O": 0.43, "Si": 0.01, "Hf": 0.19, "Zr": 0.36, "Dy": 0.02}, "threshold_shift_V": -0.459, "largest_force_left_eV_per_angstrom": 0.045, "dopants": {"Dy": {"effective_coordination_number": 4.71, "oxygen_bond_angstrom": 2.228, "share_of_its_oxygens_on_Si": 0.3, "share_of_its_oxygens_on_Hf": 0.5}, "Zr": {"effective_coordination_number": 4.74, "oxygen_bond_angstrom": 2.046, "share_of_its_oxygens_on_Si": 0.5, "share_of_its_oxygens_on_Hf": 0.38}}, "Si_O_Si_bridges": 41, "oxygens_on_one_Si": 14, "O_O_bonds": 0}, "structure_from_the_learned_potentials": {"cell_angstrom": [10.5, 10.5, 29.0], "elements": "O O Si O O Si O O O O Si Si O Si O O Si Si Si O Si O O O Si Si O O O O Si Si O O O O Si O O O O O Si O Si Si O Si O O O O Si O O O O O O O O Si O Si Si Si O O Si O O O O O Hf O O O O O O Hf Hf Hf Hf O Hf Hf O O O O O O O Hf O Hf O O O O O O Hf O Hf Hf O O Hf O Hf O O O O O Hf Hf Hf O O Hf O O O Hf O O O Hf Hf O O Hf O O O O Hf Hf O O O O O O O Zr O Zr Dy O Zr Zr Dy O O O Zr O Zr O O O O", "tags": "10011100110111100111001010010100011010000001010000110001011001111111010121122121211112211111222221211221122211222122111111112222111221221211222211111111111111111111111", "positions_angstrom": [[9.115, 6.273, 12.117], [4.109, 6.675, 7.313], [1.584, 4.051, 7.836], [8.177, 9.626, 12.413], [6.942, 5.806, 10.987], [1.455, 3.678, 10.937], [2.352, 7.379, 5.56], [8.678, 5.124, 7.453], [1.732, 2.1, 11.133], [8.59, 3.339, 9.481], [1.629, 8.667, 6.28], [7.805, 5.299, 12.235], [8.342, 10.225, 14.966], [1.448, 9.015, 9.414], [6.518, 1.02, 11.418], [1.655, 8.47, 7.907], [7.398, 9.168, 8.369], [10.056, 6.502, 13.424], [7.857, 0.132, 11.191], [5.888, 3.445, 10.525], [3.836, 0.393, 6.138], [2.869, 3.189, 7.368], [4.081, 7.766, 12.273], [0.127, 3.354, 7.672], [4.084, 2.712, 14.086], [7.943, 5.652, 6.089], [7.91, 9.407, 5.269], [0.162, 9.448, 10.288], [6.96, 10.434, 7.449], [2.349, 7.992, 10.313], [5.672, 6.67, 7.733], [6.789, 10.482, 5.828], [5.194, 10.15, 5.588], [2.148, 0.035, 9.416], [2.586, 9.912, 12.093], [5.534, 3.272, 6.494], [8.205, 8.992, 13.941], [0.074, 8.82, 5.792], [6.182, 8.06, 8.428], [6.534, 6.389, 6.402], [7.602, 4.289, 5.217], [2.514, 9.981, 5.886], [3.943, 3.288, 6.139], [4.404, 9.568, 10.142], [9.007, 8.393, 5.995], [3.436, 8.795, 11.253], [3.984, 0.674, 7.743], [2.973, 6.073, 6.307], [8.116, 2.613, 7.12], [3.692, 1.853, 5.384], [10.37, 3.738, 11.232], [1.775, 4.235, 9.448], [9.042, 3.619, 7.968], [3.614, 4.779, 5.485], [7.008, 1.477, 5.184], [4.356, 5.444, 11.097], [8.846, 6.849, 5.442], [2.107, 4.579, 12.083], [8.048, 3.674, 12.099], [8.65, 8.45, 7.593], [5.913, 5.393, 8.701], [3.754, 0.331, 9.305], [9.084, 1.313, 11.161], [8.998, 2.982, 10.994], [5.315, 2.098, 11.184], [5.687, 5.046, 10.297], [5.704, 6.017, 16.287], [4.241, 1.62, 10.099], [7.038, 2.917, 5.954], [7.751, 9.778, 9.823], [1.665, 5.462, 7.058], [4.569, 2.254, 12.617], [0.568, 6.084, 23.81], [6.88, 6.086, 19.876], [2.7, 4.345, 19.694], [8.208, 7.825, 21.801], [5.488, 0.829, 21.996], [0.139, 2.583, 16.197], [8.253, 2.573, 23.755], [4.109, 9.545, 20.09], [0.563, 2.584, 23.815], [0.206, 9.607, 18.274], [2.798, 7.833, 19.602], [9.632, 4.278, 15.947], [5.45, 6.058, 18.441], [0.561, 9.586, 23.816], [6.961, 4.324, 23.383], [8.018, 7.881, 19.628], [6.872, 9.66, 19.804], [1.467, 7.762, 17.945], [4.161, 7.848, 18.018], [4.148, 6.133, 20.084], [8.209, 4.322, 21.797], [8.253, 9.57, 23.761], [5.488, 4.329, 21.993], [1.71, 7.835, 23.387], [0.238, 0.832, 21.999], [2.738, 0.824, 19.669], [2.958, 7.84, 21.8], [4.093, 2.605, 20.206], [0.842, 9.693, 16.153], [8.208, 0.821, 21.803], [5.488, 7.832, 21.995], [9.386, 2.602, 20.072], [5.368, 2.635, 18.664], [0.236, 7.834, 22.0], [4.373, 2.58, 22.282], [6.959, 7.825, 23.386], [6.703, 1.061, 17.999], [0.42, 0.676, 13.554], [1.708, 0.834, 23.39], [8.258, 6.069, 23.756], [9.624, 2.579, 22.284], [6.85, 2.581, 20.036], [5.812, 2.578, 23.81], [3.004, 9.586, 23.76], [4.102, 4.291, 18.228], [1.64, 6.146, 19.916], [7.98, 4.334, 19.665], [0.189, 6.132, 18.462], [0.224, 2.532, 18.478], [4.191, 0.923, 18.268], [9.454, 7.901, 18.209], [8.063, 0.843, 19.665], [2.959, 4.332, 21.797], [3.009, 6.084, 23.751], [3.006, 2.587, 23.759], [9.626, 6.078, 22.284], [1.6, 9.568, 19.747], [6.894, 5.376, 13.597], [9.265, 4.34, 18.019], [9.622, 9.581, 22.287], [6.957, 0.824, 23.387], [0.194, 5.982, 16.404], [5.815, 6.078, 23.807], [4.376, 6.081, 22.278], [9.367, 6.037, 20.088], [0.238, 4.329, 21.999], [9.4, 0.795, 18.119], [1.612, 2.534, 19.976], [1.713, 4.332, 23.385], [4.371, 9.582, 22.285], [5.811, 9.577, 23.813], [2.959, 0.838, 21.804], [1.172, 6.744, 13.491], [1.257, 4.3, 18.25], [3.558, 7.354, 14.914], [4.159, 4.39, 14.103], [6.568, 4.257, 18.126], [6.157, 4.457, 15.132], [9.386, 9.627, 20.108], [5.396, 9.624, 18.39], [6.998, 1.055, 15.853], [1.437, 0.942, 18.007], [3.321, 5.95, 12.762], [5.335, 7.929, 15.568], [1.464, 7.631, 15.602], [9.47, 7.914, 14.111], [6.62, 7.837, 18.059], [5.358, 2.465, 15.134], [0.943, 0.387, 11.615], [2.798, 1.955, 14.671], [1.116, 1.019, 15.302], [7.798, 3.391, 15.657], [5.499, 9.798, 16.285], [9.68, 5.121, 14.199], [6.792, 8.22, 14.259]]}, "structure_after_r2SCAN": {"cell_angstrom": [10.5, 10.5, 29.0], "elements": "O O Si O O Si O O O O Si Si O Si O O Si Si Si O Si O O O Si Si O O O O Si Si O O O O Si O O O O O Si O Si Si O Si O O O O Si O O O O O O O O Si O Si Si Si O O Si O O O O O Hf O O O O O O Hf Hf Hf Hf O Hf Hf O O O O O O O Hf O Hf O O O O O O Hf O Hf Hf O O Hf O Hf O O O O O Hf Hf Hf O O Hf O O O Hf O O O Hf Hf O O Hf O O O O Hf Hf O O O O O O O Zr O Zr Dy O Zr Zr Dy O O O Zr O Zr O O O O", "tags": "10011100110111100111001010010100011010000001010000110001011001111111010121122121211112211111222221211221122211222122111111112222111221221211222211111111111111111111111", "positions_angstrom": [[9.406, 6.388, 11.871], [4.109, 6.675, 7.313], [1.584, 4.051, 7.836], [8.457, 9.693, 12.304], [7.153, 5.845, 10.885], [1.659, 3.704, 10.924], [2.352, 7.379, 5.56], [8.678, 5.124, 7.453], [2.008, 2.136, 11.018], [8.688, 3.392, 9.502], [1.629, 8.667, 6.28], [8.096, 5.423, 12.106], [8.774, 10.327, 14.823], [1.553, 9.011, 9.424], [6.71, 1.051, 11.387], [1.655, 8.47, 7.907], [7.398, 9.168, 8.369], [10.402, 6.656, 13.132], [8.044, 0.174, 11.11], [6.119, 3.474, 10.476], [3.836, 0.393, 6.138], [2.869, 3.189, 7.368], [4.351, 7.823, 12.172], [0.127, 3.354, 7.672], [4.493, 2.936, 14.028], [7.943, 5.652, 6.089], [7.91, 9.407, 5.269], [0.298, 9.447, 10.332], [6.96, 10.434, 7.449], [2.524, 8.018, 10.279], [5.672, 6.67, 7.733], [6.789, 10.482, 5.828], [5.194, 10.15, 5.588], [2.258, 0.043, 9.451], [2.738, 9.921, 12.094], [5.534, 3.272, 6.494], [8.529, 9.093, 13.829], [0.074, 8.82, 5.792], [6.182, 8.06, 8.428], [6.534, 6.389, 6.402], [7.602, 4.289, 5.217], [2.514, 9.981, 5.886], [3.943, 3.288, 6.139], [4.547, 9.631, 10.113], [9.007, 8.393, 5.995], [3.604, 8.837, 11.217], [3.984, 0.674, 7.743], [2.973, 6.073, 6.307], [8.116, 2.613, 7.12], [3.692, 1.853, 5.384], [10.578, 3.688, 11.246], [1.838, 4.303, 9.427], [9.042, 3.619, 7.968], [3.614, 4.779, 5.485], [7.008, 1.477, 5.184], [4.554, 5.454, 11.092], [8.846, 6.849, 5.442], [2.324, 4.585, 12.083], [8.267, 3.774, 12.085], [8.65, 8.45, 7.593], [5.913, 5.393, 8.701], [3.86, 0.38, 9.31], [9.255, 1.356, 11.081], [9.175, 3.021, 10.981], [5.527, 2.14, 11.123], [5.868, 5.063, 10.284], [6.137, 6.385, 16.058], [4.437, 1.666, 10.051], [7.038, 2.917, 5.954], [7.844, 9.792, 9.782], [1.665, 5.462, 7.058], [4.845, 2.373, 12.568], [1.213, 6.457, 23.503], [7.503, 6.429, 19.609], [3.325, 4.708, 19.386], [8.853, 8.199, 21.494], [6.133, 1.203, 21.69], [0.63, 2.949, 15.978], [8.898, 2.947, 23.449], [4.735, 9.894, 19.778], [1.208, 2.958, 23.508], [0.782, 9.941, 18.028], [3.402, 8.189, 19.274], [10.049, 4.56, 15.712], [6.067, 6.423, 18.175], [1.206, 9.96, 23.51], [7.605, 4.698, 23.076], [8.622, 8.237, 19.353], [7.504, 10.03, 19.538], [2.038, 8.091, 17.64], [4.75, 8.214, 17.658], [4.766, 6.514, 19.774], [8.853, 4.696, 21.491], [8.898, 9.944, 23.455], [6.132, 4.703, 21.686], [2.355, 8.209, 23.08], [0.883, 1.205, 21.692], [3.353, 1.182, 19.357], [3.603, 8.214, 21.494], [4.732, 2.981, 19.896], [1.24, 9.987, 15.932], [8.853, 1.195, 21.496], [6.132, 8.206, 21.688], [10.011, 2.956, 19.802], [5.975, 2.988, 18.344], [0.881, 8.208, 21.694], [5.017, 2.954, 21.975], [7.604, 8.199, 23.079], [7.302, 1.368, 17.71], [0.727, 0.982, 13.445], [2.353, 1.208, 23.084], [8.902, 6.443, 23.449], [10.268, 2.952, 21.978], [7.464, 2.94, 19.706], [6.456, 2.951, 23.503], [3.649, 9.96, 23.454], [4.712, 4.64, 17.917], [2.262, 6.508, 19.626], [8.582, 4.69, 19.388], [0.789, 6.469, 18.18], [0.832, 2.903, 18.209], [4.796, 1.293, 17.977], [10.033, 8.25, 17.925], [8.678, 1.204, 19.37], [3.604, 4.706, 21.49], [3.654, 6.458, 23.444], [3.651, 2.961, 23.452], [10.27, 6.452, 21.977], [2.232, 9.92, 19.449], [7.31, 5.632, 13.518], [9.866, 4.641, 17.791], [10.266, 9.955, 21.981], [7.602, 1.198, 23.081], [0.603, 6.286, 16.134], [6.46, 6.452, 23.5], [5.021, 6.455, 21.972], [9.994, 6.395, 19.799], [0.882, 4.703, 21.692], [10.011, 1.157, 17.841], [2.245, 2.895, 19.673], [2.358, 4.706, 23.078], [5.016, 9.955, 21.979], [6.455, 9.951, 23.507], [3.604, 1.212, 21.497], [1.507, 6.965, 13.154], [1.88, 4.667, 17.952], [3.801, 7.575, 14.762], [4.546, 4.601, 14.02], [7.174, 4.642, 17.802], [6.569, 4.725, 15.046], [10.017, 9.989, 19.816], [6.022, 9.989, 18.115], [7.489, 1.301, 15.567], [2.033, 1.292, 17.695], [3.535, 6.038, 12.698], [5.563, 8.235, 15.399], [1.712, 7.952, 15.269], [9.819, 8.026, 13.906], [7.21, 8.194, 17.842], [5.801, 2.721, 15.027], [1.139, 0.467, 11.547], [3.229, 2.191, 14.649], [1.521, 1.32, 15.163], [8.241, 3.645, 15.45], [5.974, 10.133, 16.024], [10.149, 5.267, 13.917], [7.111, 8.369, 14.15]]}, "notes_on_the_results": {"known_limit": "Where our DFT code holds a lanthanide's 4f shell in the core, it uses pslibrary's PAW files with an added f projector. That projector was set by agreement with VASP, so a repeat in VASP isn't wholly independent. "}, "run_times": ["melt and quench of 2 cells with the learned potential PET-MAD, 64 runs (167 atoms): 2,020 to 5,222 s each on 4 vCPUs (AMD EPYC, Intel Xeon).", "r²SCAN relaxation in our DFT code, 128 runs (167 atoms): 122 to 805 s each on 16 vCPUs (AMD EPYC, Intel Xeon).", "HSE06 single point in our DFT code, 4 runs (167 atoms): 458 to 646 s each on 16 vCPUs (AMD EPYC)."]}